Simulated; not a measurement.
{"molecule": "NiCl2(thf)", "what": "How dichloro(tetrahydrofuran)nickel ionises, takes up an electron and breaks into ions, in the gas", "formula": "C4H8Cl2NiO", "ligands": {"thf": "tetrahydrofuran"}, "about": "Each species is calculated as one molecule in vacuum, in its lowest form found. Molecules are chosen to fill series, and some have never been made.", "series": ["The ions of MCl2(thf), in the gas", "The ions of NiCl2L (L neutral), in the gas", "Ions by the loss of Cl from MCl2(thf), in the gas", "Ions by the loss of Cl from NiCl2L (L neutral), in the gas", "Ions by the loss of thf from MCl2(thf), in the gas", "Ions by the loss of L from NiCl2L (L neutral), in the gas"], "method": {"program": "PySCF 2.15.1, with density fitting. Our own code converges most of its orbitals, by direct minimisation, moves the atoms, and does some of its sums in a faster order.", "structures": "Relaxed in ωB97X-D3(BJ) and def2-TZVP (def2-SVP on C and H past 12 atoms), with core potentials beyond Kr, and with diffuse s and p functions for an anion. Differences of its forces gave the harmonic vibrations. Hirshfeld's charges and spins rest on spherical, spin-restricted Hartree–Fock atoms in their ground configurations, with fractional fillings.", "search": "A neutral's shapes, conformers and spins were searched with the learned potential OrbMol-v2, and then with DFT. Each ion was relaxed in its likely spins, first in def2-SVP, from the neutral's structure, from forms that the potential proposed and, with up to 8 atoms, from stretched and bent ones. It's the lowest form that any start reached, even if its bonds changed. Other isomers weren't searched for, and may lie lower. A second search for NiCl2(thf)⁻ started with a neutral ligand pulled off. For NiCl(thf)⁻, a low form with other bonds that the search had passed over was then tried in ωB97M-V. Whatever its spin, such a further form is given only if, with the shared terms, it's over 0.05 eV below the first in ωB97M-V, and below it in another functional too.", "energies": "Differences of single points on those structures, with all electrons and scalar relativity (X2C), in x2c-TZVPPall with diffuse s, p and d functions (on H, x2c-TZVPall with a diffuse s). Each electronic state is the lowest found in ωB97X-D3(BJ), and the other methods start from it. Open shells are unrestricted, and so is a singlet where that was found to lower it. The main method is ωB97M-V, whose VV10 term is added after convergence, and B2GP-PLYP is a double hybrid. Each species has the spin that is lowest in ωB97M-V, unless all three other functionals put another lower. PBE0, and r²SCAN more so, tend to spread a hole or an extra electron too widely, which makes such ions too stable. An anion counts only if it holds its electron, in ωB97M-V and at its own structure, since the energy of one that doesn't depends on the basis.", "shared_terms": "Every method's value includes the same spin–orbit shift, from two-component X2C with Boettger's screening, in a split-valence basis, with 30% exact and 70% non-collinear Slater exchange, whose spin part is scaled where a transition metal's spin would otherwise change. In tests that scaling itself lowered a state by up to 0.14 eV (2% of an ionisation energy), and which states had it isn't recorded. The shift can also miss much of a degenerate level's lowering, which matters most in small radicals of heavy metals. Adiabatic values and thresholds are for 0 K, with the same unscaled zero-point energies. Vertical ones have none. An affinity is positive where the anion lies below the neutral.", "neutrals_whose_search_was_refined_in_PBE0-D3(BJ)_in_dft": ["NiCl2(thf)", "NiCl2", "THF"]}, "checks_against_measurements": ["On 24 measured vertical ionisation energies of transition metals' compounds (d⁰ and d¹⁰ halides and oxides, metallocenes and two carbonyls), ωB97M-V is off by a mean of 0.22 eV (2.3%), which passes the limit of 5% that was set beforehand, as do its trends. It had no case like this one, so this counts as unchecked.", "On 23 measured adiabatic ionisation energies of transition metals' compounds (small oxides, carbonyls, Cp compounds and three monofluorides), ωB97M-V is off by a mean of 0.22 eV (2.9%), which passes the limit of 5% that was set beforehand, as do its trends. It had no case like this one, so this counts as unchecked.", "On 36 measured adiabatic electron affinities of transition metals' compounds (mostly oxides and carbonyls, with only two halides), ωB97M-V is off by a mean of 0.20 eV (9.8%), which passes the limit of 12% that was set beforehand, as do its trends. It had no case like this one, so this counts as unchecked.", "On 14 measured vertical detachment energies (two thirds of them of metal halides' closed-shell anions), ωB97M-V is off by a mean of 0.13 eV (2.7%), but that is too few to judge. It gave no value for 1 more. Its mean signed error is -2.0%, and its largest is 0.22 eV. Its differences between related molecules are 17% off, and 5 of the 5 that are clearly not zero have the right sign. The other methods' mean errors are PBE0-D3(BJ) 11.1% on 14, r²SCAN-D4 15.0% on 14, B2GP-PLYP-D3(BJ) 5.4% on 14, CCSD(T) 1.2% on 14.", "On 16 measured thresholds of dissociative ionisation (of halomethanes, three hydrides and three carbonyls), ωB97M-V is off by a mean of 0.25 eV (2.1%), which passes the limit of 3% that was set beforehand, as do its trends. It had no case like this one, so this counts as unchecked.", "Vertical affinities and the other thresholds have no check of their own."], "check_of_the_search": "120 of these molecules, of up to 25 atoms, were drawn at random and calculated again from other starts, with twice the search. Of 63 main-group ones, 59 kept their ionisation energies and adiabatic affinity within 0.05 eV (about 0.5% of an ionisation energy), and in 1 a value changed by over 0.2 eV or only one search found the ion. Of 57 with a transition metal, 54 kept their ionisation energies and adiabatic affinity within 0.05 eV (about 0.5% of an ionisation energy), and in none a value changed by over 0.2 eV or only one search found the ion.", "check_in_a_second_code": "Psi4 1.11 repeated ωB97M-V's single points for 56 small molecules drawn at random, from its own first guess and with no search for the electronic state. Of 99 adiabatic ionisation energies and affinities, 88 agree within 0.02 eV (about 0.2% of an ionisation energy, or 1% of an affinity), and 9 differ by over 0.1 eV. In 8 of those Psi4's total energies are the higher, as they would be if it stopped in a higher state. The median difference is 0.3 meV. ", "doubts": ["Some of these results are doubtful; see the notes after them."], "ionisation": {"vertical_ionisation_energy": {"eV": {"ωB97M-V": 10.1, "PBE0-D3(BJ)": 9.69, "r²SCAN-D4": 9.15, "B2GP-PLYP-D3(BJ)": 10.27}, "agreement": "They agree on its sign, and span 1.12 eV (11% of ωB97M-V's).", "of_which_eV": {"spin–orbit": -0.01}}, "adiabatic_ionisation_energy": {"the_ion_is": "loosely held pieces", "eV": {"ωB97M-V": 8.56, "PBE0-D3(BJ)": 8.6, "r²SCAN-D4": 8.78, "B2GP-PLYP-D3(BJ)": 8.22}, "agreement": "They agree on its sign, and span 0.56 eV (7% of ωB97M-V's).", "of_which_eV": {"zero-point": -0.12, "spin–orbit": -0.03}}, "the_ion's_relaxation_from_the_neutral's_structure_in_ωB97M-V_eV": -1.4, "the_orbital_that_is_emptied_in_ωB97M-V": {"percent_on": {"Cl 3p": 73, "Ni 3d": 26}, "rms_radius_Å": 2.1, "without_that_electron_it_is_a": "quartet"}, "notes": ["NiCl2(thf)⁺ has 1 stretched or broken Ni–O bond (4.19 Å), 1 stretched or broken C–H bond (6.74 Å) and 1 new Cl–H contact at a bonding distance (1.29 Å). Without the long bonds, its pieces are NiCl2H (Hirshfeld charge +0.31) and C4H7O (Hirshfeld charge +0.69). DFT tends to favour such a sharing of the charge falsely.", "A spectrum is unlikely to show the adiabatic value, since that form is so unlike the neutral, and a barrier may lie between them.", "In the search's def2-SVP, the lowest form with the neutral's bonds is a doublet 0.4 eV higher, which may not be a minimum."]}, "attachment": {"vertical_electron_affinity": {"eV": {"ωB97M-V": 1.8, "PBE0-D3(BJ)": 1.73, "r²SCAN-D4": 1.7, "B2GP-PLYP-D3(BJ)": 2.26}, "agreement": "They agree on its sign, and span 0.56 eV (31% of ωB97M-V's).", "of_which_eV": {"spin–orbit": 0.0}}, "adiabatic_electron_affinity": {"the_ion_is": "loosely held pieces", "eV": {"ωB97M-V": 2.19, "PBE0-D3(BJ)": 2.12, "r²SCAN-D4": 1.97, "B2GP-PLYP-D3(BJ)": 2.58}, "agreement": "They agree on its sign, and span 0.61 eV (28% of ωB97M-V's).", "of_which_eV": {"zero-point": 0.05, "spin–orbit": 0.03}}, "anion's_vertical_detachment_energy": {"the_ion_is": "loosely held pieces", "eV": {"ωB97M-V": 3.27, "PBE0-D3(BJ)": 3.16, "r²SCAN-D4": 2.99, "B2GP-PLYP-D3(BJ)": 3.74}, "agreement": "They agree on its sign, and span 0.75 eV (23% of ωB97M-V's).", "of_which_eV": {"spin–orbit": 0.03}}, "the_ion's_relaxation_from_the_neutral's_structure_in_ωB97M-V_eV": -0.29, "the_extra_electron's_orbital_in_the_relaxed_anion_in_ωB97M-V": {"percent_on": {"Ni 3d": 88, "Cl 3p": 11}, "rms_radius_Å": 1.1, "without_that_electron_it_is_a": "triplet"}, "notes": ["NiCl2(thf)⁻ has 1 stretched or broken Ni–O bond (5.31 Å). Without the long bond, its pieces are NiCl2 (Hirshfeld charge -0.90) and C4H8O (Hirshfeld charge -0.10).", "A spectrum is unlikely to show the adiabatic value, since that form is so unlike the neutral, and a barrier may lie between them."]}, "breaking": {"a_threshold_is": "The least energy that an electron has to bring, for two parts at rest in their lowest forms. An ion can appear later than that, since no barrier or rate of breaking is calculated, and attachment happens only at the molecule's resonances, which aren't calculated either. A negative threshold means that the step gives out energy. To break a bond into neutrals or an ion pair, an electron usually has to excite the molecule first, which can take several eV more than the energy given. Only the breaks that are listed were calculated, and another, such as one within a ligand or the loss of H2 or HX, may need less.", "breaks": [{"parts": [{"species": "NiCl(thf)", "name": "chloro(tetrahydrofuran)nickel", "spins": {"NiCl(thf)": "doublet", "NiCl(thf)⁺": "triplet", "NiCl(thf)⁻": "triplet"}, "in_ωB97M-V_eV": {"adiabatic ionisation energy": 7.42, "adiabatic electron affinity, to NiCl(thf)⁻ (as loosely held pieces)": 0.24}, "notes": ["NiCl(thf)⁻ has 1 stretched or broken Ni–O bond (5.55 Å). Without the long bond, its pieces are NiCl (Hirshfeld charge -0.84) and C4H8O (Hirshfeld charge -0.16).", "In the search's def2-SVP, the lowest form with the neutral's bonds is a triplet 0.1 eV higher, which may not be a minimum."]}, {"species": "Cl", "name": "chlorine atom", "spins": {"Cl": "doublet", "Cl⁺": "triplet", "Cl⁻": "singlet"}, "in_ωB97M-V_eV": {"adiabatic ionisation energy": 12.99, "adiabatic electron affinity": 3.59}}], "thresholds": [{"bond dissociation energy at 0 K": "NiCl2(thf) → NiCl(thf) + Cl", "eV": {"ωB97M-V": 3.37, "PBE0-D3(BJ)": 3.4, "r²SCAN-D4": 3.61, "B2GP-PLYP-D3(BJ)": 2.84}, "agreement": "They agree on its sign, and span 0.77 eV (23% of ωB97M-V's).", "of_which_eV": {"zero-point": -0.03, "spin–orbit": -0.06}}, {"dissociative ionisation": "e⁻ + NiCl2(thf) → NiCl(thf)⁺ + Cl + 2 e⁻", "eV": {"ωB97M-V": 10.8, "PBE0-D3(BJ)": 10.71, "r²SCAN-D4": 10.76, "B2GP-PLYP-D3(BJ)": 10.73}, "agreement": "They agree on its sign, and span 0.09 eV (1% of ωB97M-V's).", "of_which_eV": {"zero-point": -0.03, "spin–orbit": -0.05}, "dissociation_energy_of_NiCl2(thf)⁺_into_these_in_ωB97M-V_eV": 2.23}, {"dissociative ionisation": "e⁻ + NiCl2(thf) → NiCl(thf) + Cl⁺ + 2 e⁻", "eV": {"ωB97M-V": 16.36, "PBE0-D3(BJ)": 16.38, "r²SCAN-D4": 16.63, "B2GP-PLYP-D3(BJ)": 15.73}, "agreement": "They agree on its sign, and span 0.90 eV (6% of ωB97M-V's).", "of_which_eV": {"zero-point": -0.03, "spin–orbit": -0.03}, "dissociation_energy_of_NiCl2(thf)⁺_into_these_in_ωB97M-V_eV": 7.8}, {"dissociative attachment": "e⁻ + NiCl2(thf) → NiCl(thf)⁻ (as loosely held pieces) + Cl", "eV": {"ωB97M-V": 3.13, "PBE0-D3(BJ)": 3.15, "r²SCAN-D4": 3.3, "B2GP-PLYP-D3(BJ)": 3.45}, "agreement": "They agree on its sign, and span 0.32 eV (10% of ωB97M-V's).", "of_which_eV": {"zero-point": -0.08, "spin–orbit": -0.05}, "dissociation_energy_of_NiCl2(thf)⁻_into_these_in_ωB97M-V_eV": 5.32}, {"dissociative attachment": "e⁻ + NiCl2(thf) → NiCl(thf) + Cl⁻", "eV": {"ωB97M-V": -0.21, "PBE0-D3(BJ)": -0.12, "r²SCAN-D4": 0.03, "B2GP-PLYP-D3(BJ)": -0.67}, "agreement": "They leave its sign open, as one is within 0.05 eV of zero, and span 0.70 eV (333% of ωB97M-V's).", "of_which_eV": {"zero-point": -0.03, "spin–orbit": -0.02}, "dissociation_energy_of_NiCl2(thf)⁻_into_these_in_ωB97M-V_eV": 1.98}, {"ion pair": "e⁻ + NiCl2(thf) → NiCl(thf)⁺ + Cl⁻ + e⁻", "eV": {"ωB97M-V": 7.21, "PBE0-D3(BJ)": 7.19, "r²SCAN-D4": 7.19, "B2GP-PLYP-D3(BJ)": 7.22}, "agreement": "They agree on its sign, and span 0.03 eV (0% of ωB97M-V's).", "of_which_eV": {"zero-point": -0.03, "spin–orbit": -0.01}}]}, {"parts": [{"species": "NiCl2", "name": "nickel dichloride", "spins": {"NiCl2": "triplet", "NiCl2⁺": "doublet", "NiCl2⁻": "doublet"}, "in_ωB97M-V_eV": {"adiabatic ionisation energy": 11.39, "adiabatic electron affinity": 2.96}}, {"species": "THF", "name": "tetrahydrofuran", "spins": {"THF": "singlet", "THF⁺": "doublet"}, "in_ωB97M-V_eV": {"adiabatic ionisation energy": 9.22}, "notes": ["No form of THF⁻ was found that holds its electron and lies less than 1 eV above THF, in ωB97X-D3(BJ) and without zero-point energy."]}], "thresholds": [{"bond dissociation energy at 0 K": "NiCl2(thf) → NiCl2 + THF", "eV": {"ωB97M-V": 1.06, "PBE0-D3(BJ)": 1.0, "r²SCAN-D4": 0.98, "B2GP-PLYP-D3(BJ)": 1.16}, "agreement": "They agree on its sign, and span 0.18 eV (17% of ωB97M-V's).", "of_which_eV": {"zero-point": -0.05, "spin–orbit": -0.01}}, {"dissociative ionisation": "e⁻ + NiCl2(thf) → NiCl2⁺ + THF + 2 e⁻", "eV": {"ωB97M-V": 12.44, "PBE0-D3(BJ)": 12.26, "r²SCAN-D4": 12.33, "B2GP-PLYP-D3(BJ)": 12.59}, "agreement": "They agree on its sign, and span 0.33 eV (3% of ωB97M-V's).", "of_which_eV": {"zero-point": -0.06, "spin–orbit": -0.01}, "dissociation_energy_of_NiCl2(thf)⁺_into_these_in_ωB97M-V_eV": 3.88}, {"dissociative ionisation": "e⁻ + NiCl2(thf) → NiCl2 + THF⁺ + 2 e⁻", "eV": {"ωB97M-V": 10.28, "PBE0-D3(BJ)": 10.05, "r²SCAN-D4": 9.9, "B2GP-PLYP-D3(BJ)": 10.49}, "agreement": "They agree on its sign, and span 0.59 eV (6% of ωB97M-V's).", "of_which_eV": {"zero-point": -0.14, "spin–orbit": -0.01}, "dissociation_energy_of_NiCl2(thf)⁺_into_these_in_ωB97M-V_eV": 1.72}, {"dissociative attachment": "e⁻ + NiCl2(thf) → NiCl2⁻ + THF", "eV": {"ωB97M-V": -1.9, "PBE0-D3(BJ)": -1.83, "r²SCAN-D4": -1.65, "B2GP-PLYP-D3(BJ)": -2.27}, "agreement": "They agree on its sign, and span 0.62 eV (33% of ωB97M-V's).", "of_which_eV": {"zero-point": -0.06, "spin–orbit": -0.03}, "dissociation_energy_of_NiCl2(thf)⁻_into_these_in_ωB97M-V_eV": 0.29}, {"ion pair": "e⁻ + NiCl2(thf) → NiCl2⁻ + THF⁺ + e⁻", "eV": {"ωB97M-V": 7.32, "PBE0-D3(BJ)": 7.23, "r²SCAN-D4": 7.26, "B2GP-PLYP-D3(BJ)": 7.05}, "agreement": "They agree on its sign, and span 0.27 eV (4% of ωB97M-V's).", "of_which_eV": {"zero-point": -0.15, "spin–orbit": -0.03}}]}], "notes": ["In ωB97M-V the lowest dissociative ionisation here is e⁻ + NiCl2(thf) → NiCl2 + THF⁺ + 2 e⁻, at 10.28 eV. It's the lowest in the other methods too.", "In ωB97M-V the lowest dissociative attachment here is e⁻ + NiCl2(thf) → NiCl2⁻ + THF, at -1.90 eV. It's the lowest in the other methods too."]}, "structures": [{"species": "NiCl2(thf)", "spin": "triplet", "⟨S²⟩_in_ωB97M-V": 2.01, "spins_relaxed": ["singlet", "triplet"], "electronic_energies_of_other_low_spins_over_this_one_eV": {"singlet": {"ωB97M-V": 0.61, "PBE0-D3(BJ)": 0.56, "r²SCAN-D4": 0.6, "B2GP-PLYP-D3(BJ)": 0.68, "note": "This is a mixture of spins (⟨S²⟩ is 0.91 in ωB97M-V), so the pure singlet's gap may differ much. It's probably about twice as large."}}, "in_ωB97X-D3(BJ)": {"parts": [{"part": "Ni", "count": 1, "Hirshfeld_charge_e": 0.36, "Hirshfeld_spin": 1.72}, {"part": "Cl", "count": 2, "distances_Å": {"Ni–Cl": 2.135}, "Hirshfeld_charge_e": -0.3, "Hirshfeld_spin": 0.12}, {"part": "thf", "count": 1, "distances_Å": {"Ni–O": 1.999}, "Hirshfeld_charge_e": 0.24, "Hirshfeld_spin": 0.05}], "angles_degrees": {"Cl–Ni–Cl": [156], "Cl–Ni–O": [102]}, "zero_point_energy_eV": 3.324, "atoms_Å": "Ni 0.000 0.000 0.000; Cl -1.263 -0.482 -1.653; Cl 1.017 -0.330 1.848; C 0.765 3.948 -1.505; C 2.045 3.695 -0.703; C 1.624 2.587 0.251; O 0.621 1.837 -0.487; C 0.211 2.542 -1.689; H 0.061 4.564 -0.924; H 0.944 4.449 -2.467; H 2.406 4.585 -0.168; H 2.852 3.344 -1.367; H 1.150 2.972 1.168; H 2.426 1.894 0.535; H 0.650 2.023 -2.556; H -0.882 2.482 -1.760"}}, {"species": "NiCl2(thf)⁺", "spin": "doublet", "⟨S²⟩_in_ωB97M-V": 0.76, "spins_relaxed": ["doublet", "quartet"], "starts_relaxed": {"by the learned potential": 39, "by DFT": 5}, "in_ωB97X-D3(BJ)": {"parts": [{"part": "Ni", "count": 1, "Hirshfeld_charge_e": 0.2, "Hirshfeld_spin": 1.0}, {"part": "Cl", "count": 1, "distances_Å": {"Ni–Cl": 2.151}, "Hirshfeld_charge_e": -0.2, "Hirshfeld_spin": 0.0}, {"part": "Cl", "count": 1, "distances_Å": {"Ni–Cl": 2.233}, "Hirshfeld_charge_e": 0.12, "Hirshfeld_spin": 0.0}, {"part": "thf", "count": 1, "distances_Å": {"Ni–O": 4.189}, "Hirshfeld_charge_e": 0.88, "Hirshfeld_spin": 0.0}], "angles_degrees": {"Cl–Ni–Cl": [179], "Cl–Ni–O": [44, 136]}, "zero_point_energy_eV": 3.205, "atoms_Å": "Ni 0.000 0.000 0.000; Cl 0.186 -0.630 -2.048; Cl -0.186 0.674 2.120; C 0.171 -3.359 -4.184; C -0.934 -2.300 -4.307; C -1.455 -2.245 -2.915; O -1.226 -3.311 -2.254; C -0.287 -4.197 -2.991; H 1.134 -2.873 -3.971; H 0.279 -3.965 -5.092; H -1.785 -2.647 -4.925; H -0.620 -1.323 -4.694; H 0.821 1.474 2.231; H -2.238 -1.587 -2.530; H 0.498 -4.469 -2.275; H -0.879 -5.085 -3.255"}}, {"species": "NiCl2(thf)⁻", "spin": "doublet", "⟨S²⟩_in_ωB97M-V": 0.76, "spins_relaxed": ["doublet", "quartet"], "starts_relaxed": {"by the learned potential": 26, "by DFT": 8}, "in_ωB97X-D3(BJ)": {"parts": [{"part": "Ni", "count": 1, "Hirshfeld_charge_e": -0.05, "Hirshfeld_spin": 0.95}, {"part": "Cl", "count": 1, "distances_Å": {"Ni–Cl": 2.159}, "Hirshfeld_charge_e": -0.41, "Hirshfeld_spin": 0.03}, {"part": "Cl", "count": 1, "distances_Å": {"Ni–Cl": 2.156}, "Hirshfeld_charge_e": -0.43, "Hirshfeld_spin": 0.03}, {"part": "thf", "count": 1, "distances_Å": {"Ni–O": 5.307}, "Hirshfeld_charge_e": -0.1, "Hirshfeld_spin": 0.0}], "angles_degrees": {"Cl–Ni–Cl": [175], "Cl–Ni–O": [69, 106]}, "zero_point_energy_eV": 3.27, "atoms_Å": "Ni 0.000 0.000 0.000; Cl -0.901 0.216 -1.950; Cl 0.982 -0.053 1.919; C 1.381 3.146 -0.382; C 2.220 2.357 -1.388; C 1.844 3.058 -2.687; O 1.694 4.447 -2.349; C 1.469 4.569 -0.940; H 0.343 2.778 -0.411; H 1.737 3.055 0.654; H 1.972 1.286 -1.395; H 3.298 2.474 -1.178; H 0.889 2.656 -3.073; H 2.609 2.982 -3.477; H 2.314 5.130 -0.495; H 0.547 5.153 -0.771"}}], "notes_on_the_results": {"doubts": ["The double hybrid lies 0.63 eV outside the other functionals' range for e⁻ + NiCl2(thf) → NiCl(thf) + Cl⁺ + 2 e⁻. Either side may be wrong, as where one determinant describes a species badly.", "The methods disagree on the spin of NiCl(thf)⁻: the singlet is lower in B2GP-PLYP-D3(BJ), by up to 0.50 eV. The relaxed NiCl(thf)⁻ is taken as the triplet in every method.", "The methods disagree on the spin of NiCl2⁺: the quartet is lower in PBE0-D3(BJ) and r²SCAN-D4, by up to 0.57 eV. The relaxed NiCl2⁺ is taken as the doublet in every method.", "The methods disagree on the spin of NiCl2⁺: in CCSD(T) the quartet, at the neutral's structure, is 0.12 eV below the relaxed doublet that is given, in electronic energy.", "In ωB97M-V, NiCl2⁺ is a mixture of spins (⟨S²⟩ is 1.50, against 0.75 for a pure doublet), and no energy is corrected for that.", "In B2GP-PLYP-D3(BJ), NiCl2(thf)⁺ at the neutral's structure slid away from the electronic state that it started in."]}, "run_times": ["ωB97X-D3(BJ) relaxations of a neutral species, with its vibrations, and its single points in four functionals and with spin–orbit coupling, and its ions at that structure, its Hartree–Fock orbitals and its dipole in small fields, in PySCF, 2 runs (15 to 16 atoms): 1,712 to 2,881 s each on 8 vCPUs (AMD EPYC).", "search over the ions' shapes, conformers and spins, with the learned potential OrbMol-v2, 4 runs (3 to 16 atoms): 20 to 89 s each on 4 vCPUs (AMD EPYC, Intel Xeon).", "ωB97X-D3(BJ) relaxations of a cation, with its vibrations, and its single points in four functionals and with spin–orbit coupling, in PySCF, 2 runs (15 to 16 atoms): 790 to 2,071 s each on 8 vCPUs (AMD EPYC).", "ωB97X-D3(BJ) relaxations of an anion, with its vibrations, and its single points in four functionals and with spin–orbit coupling, in PySCF, 2 runs (15 to 16 atoms): 3,307 to 3,692 s each on 8 vCPUs (AMD EPYC, Intel Xeon).", "ωB97X-D3(BJ) relaxations of an anion, with its vibrations, and its single points in four functionals and with spin–orbit coupling, in PySCF (16 atoms): 2,232 s on 16 vCPUs (Intel Xeon).", "search over shapes, conformers and spins, with the learned potential OrbMol-v2 (15 atoms): 40 s on 4 vCPUs (AMD EPYC).", "ωB97X-D3(BJ) relaxations of an anion, with a single point in ωB97M-V, in PySCF (15 atoms): 226 s on 4 vCPUs (AMD EPYC).", "ωB97X-D3(BJ) relaxations of a neutral species, with its vibrations, and its single points in four functionals and with spin–orbit coupling, and its ions at that structure, its Hartree–Fock orbitals and its dipole in small fields, in PySCF, 3 runs (1 to 13 atoms): 20 to 566 s each on 4 vCPUs (AMD EPYC).", "ωB97X-D3(BJ) relaxations of a cation, with its vibrations, and its single points in four functionals and with spin–orbit coupling, in PySCF, 3 runs (1 to 13 atoms): 14 to 537 s each on 4 vCPUs (AMD EPYC).", "ωB97X-D3(BJ) relaxations of an anion, with its vibrations, and its single points in four functionals and with spin–orbit coupling, in PySCF, 2 runs (1 to 3 atoms): 13 to 558 s each on 4 vCPUs (AMD EPYC).", "ωB97X-D3(BJ) relaxations of an anion, in PySCF (13 atoms): 40 s on 4 vCPUs (Intel Xeon)."]}